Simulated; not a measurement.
{"formula": "Ti2FeGa3", "space_group": "P6_3/mmc", "property": "orbital make-up of the electronic states", "method": {"name": "r²SCAN, with Löwdin's projections of the states", "program": "our DFT code", "known_error": "In our tests on 61 crystals, our DFT code and VASP agreed within 0.05 eV on a centre and 1 point on a share nine times in ten, but another choice of orbitals often changes a share by 10 to 60% of itself, and typically moves a centre by 0.1 eV, or by 0.3 for an early metal's d and 0.7 for a metal's p."}, "notes": ["Our DFT code projects the states on free atoms' orbitals, made orthogonal by Löwdin's method, and our own script averages over energy, so counts and shares are approximate.", "A shell's centre is the mean energy of the middle 80% of its filled states, over all its element's atoms, and its marks are the means around their 10% and 90% points. Its count includes its share of the bonds, so a formally empty shell has one too.", "Energies are from the Fermi level, and states are counted down to −12 eV, or −17 for Ti 3d, Ga 4s and Ga 4p. A shell may have gaps between its marks, so its centre is a mean and needn't be a level. Weight in a distant band can pull a mark far out, and the centre too.", "Densities of states are of both spins, and are converged to about 5%, except beside narrow peaks and in dips. Those at the Fermi level are averaged over about 0.1 eV, so beside a steep edge they take in its tail.", "The rest of the states lies in shells that aren't named, such as most elements' outer s, or in no orbital, as between the atoms. Most metals' empty p shells aren't projected on, so their neighbours' counts and shares take in part of that weight.", "The remaining notes are on the crystal's structure and ground state.", "r²SCAN puts the magnetic metals Cr, Fe and Co too low in energy beside many of their compounds, so one that has been made can seem unstable, most of all where that element is among its competing phases.", "A non-collinear magnetic order, of which none was calculated, may be lower.", "r²SCAN can give a metal moments that are too large, or that the real one lacks, and can choose the wrong order."], "caution": "The crystal's structure or ground state is in some doubt; see the notes after the results.", "values": {"filled_shells": {"Ti 3d": {"electrons_per_atom": 2.9, "centre_eV": -1.39, "lower_mark_eV": -4.2, "upper_mark_eV": -0.3}, "Fe 3d": {"electrons_per_atom": 6.8, "centre_eV": -2.46, "lower_mark_eV": -4.0, "upper_mark_eV": -0.6}, "Ga 4s": {"electrons_per_atom": 1.0, "centre_eV": -7.44, "lower_mark_eV": -10.7, "upper_mark_eV": -2.7}, "Ga 4p": {"electrons_per_atom": 2.5, "centre_eV": -3.9, "lower_mark_eV": -8.7, "upper_mark_eV": -1.1}}, "states_at_the_fermi_level_per_eV_per_atom": 0.64, "mean_states_per_eV_per_atom_in_ranges_from_the_fermi_level": {"−1.5 to 0 eV": 0.8, "−0.3 to 0 eV": 0.55, "0 to 0.3 eV": 0.63, "0 to 1.5 eV": 0.69}, "shares_at_the_fermi_level_percent": {"Ti 3d": 65, "Fe 3d": 22, "Ga 4p": 7, "Ga 4s": 1, "the rest": 4}, "states_at_the_fermi_level_per_eV_per_atom_of_its_element": {"Ti 3d": 1.25, "Fe 3d": 0.83, "Ga 4s": 0.015, "Ga 4p": 0.095}}, "structure": {"cell": {"a": 5.028, "c": 8.014}, "sites": [["Ti", "4f", "1/3", "2/3", 0.0586], ["Fe", "2a", 0, 0, 0], ["Ga", "6h", 0.8308, 0.6616, 0.25]], "relaxed_in": "r²SCAN", "starting_structure": "a calculated one from the Alexandria database"}, "ground_state": {"method": "r²SCAN", "program": "our DFT code", "energy_above_hull_meV_per_atom": 56, "magnetic_order": "antiferromagnetic"}, "notes_on_the_results": {"notes": ["Within 1.5 eV of the Fermi level the density of states, per eV and atom and averaged over about 0.1 eV, is highest (1.17) at −0.50 eV. It stays above half of that from −2.12 to −0.28 eV, which reaches beyond those 1.5 eV. Within 1.5 eV of the Fermi level it is lowest (0.53) at +0.35 eV.", "The remaining notes are on the crystal's structure and ground state.", "In its magnetic order, a distortion strains the crystal by up to 0.2%, which is averaged out in the structure that is given."]}, "run_times": {"this_property": ["Our DFT code, r²SCAN single point with density of states (24 atoms, 140 k-points, 832-point k-mesh for the density of states, spin-polarised): 3.5 min on 16 vCPUs (Intel Xeon)."]}}